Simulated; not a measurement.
{"formula": "La4Bi2SbAs", "space_group": "P2/m", "property": "electric field gradients and quadrupole couplings", "method": {"name": "r²SCAN+rVV10", "program": "dft", "known_error": "In our tests on 74 crystals, 83 quadrupole couplings of various elements lay typically 10% from the measured ones, and within 25% four times in five, though small ones can be far off."}, "notes": ["The gradients are for atoms at rest. Vzz is the tensor's principal value of largest size. A coupling is the size of eQVzz/h, for the isotope's tabulated quadrupole moment Q (Stone, IAEA, INDC(NDS)-0833, 2021, and for Bi arXiv:2503.19488). A site's number counts its element's sites in the structure's order. The gradients are calculated with harder PAW data than usual, which can change the gradients at elements other than Bi by about a tenth.", "Spin–orbit coupling is left out, which can move the gradients at and beside Bi and Sb. In our tests it moved some heavy elements' by next to nothing, and Bi's in Bi₂Se₃ by over half."], "caution": "Some of these results are doubtful; see the notes after them.", "structure": {"cell": {"a": 7.947, "b": 4.581, "c": 7.96, "beta": 109.38}, "sites": [["La", "2m", 0.2539, 0, 0.7407], ["La", "2n", 0.2614, 0.5, 0.264], ["Bi", "1a", 0, 0, 0], ["Bi", "1e", 0.5, 0.5, 0], ["Sb", "1f", 0, 0.5, 0.5], ["As", "1g", 0.5, 0, 0.5]], "relaxed_in": "r²SCAN+rVV10", "starting_structure": "a calculated one from the Alexandria database"}, "values": {"sites": {"La1": {"Vzz_1e21_V_per_m2": 0.85, "asymmetry": 0.09, "isotope": "139La", "quadrupole_coupling_size_MHz": 4.24, "highest_NQR_line_MHz": 0.908}, "La2": {"Vzz_1e21_V_per_m2": -0.84, "asymmetry": 0.49, "isotope": "139La", "quadrupole_coupling_size_MHz": 4.19, "highest_NQR_line_MHz": 0.875}, "Bi1": {"Vzz_1e21_V_per_m2": 1.47, "asymmetry": 0.69, "Vzz_axis": "towards a neighbouring La", "isotope": "209Bi", "quadrupole_coupling_size_MHz": 15.0, "highest_NQR_line_MHz": 2.41}, "Bi2": {"Vzz_1e21_V_per_m2": -1.21, "asymmetry": 0.96, "Vzz_axis": "towards a neighbouring La", "isotope": "209Bi", "quadrupole_coupling_size_MHz": 12.4, "highest_NQR_line_MHz": 1.9}, "Sb": {"Vzz_1e21_V_per_m2": -0.75, "asymmetry": 0.46, "isotope": "121Sb", "quadrupole_coupling_size_MHz": 9.82, "highest_NQR_line_MHz": 2.84}, "As": {"Vzz_1e21_V_per_m2": -0.62, "asymmetry": 0.52, "isotope": "75As", "quadrupole_coupling_size_MHz": 4.69, "highest_NQR_line_MHz": 2.45}}}, "ground_state": {"method": "r²SCAN+rVV10", "program": "dft", "energy_above_hull_meV_per_atom": 23, "magnetic_order": "none"}, "notes_on_the_results": {"notes": ["By Löwdin's projections, Bi1's p orbital along the axis of Vzz holds 1.28 electrons, and the two across it 1.29 each on average; Bi2's p orbital along the axis of Vzz holds 1.29 electrons, and the two across it 1.28 each on average. These counts move charge from anions to cations, so they compare only between sites with like neighbours, and to about 0.03 electron. In our tests an imbalance of under 0.2 electron followed the gradient poorly.", "At La1, La2, Sb and As, a coarser mesh of k-points may change the gradient by up to a quarter, or by 0.04 × 10²¹ V/m² where it is small.", "Where the asymmetry is near 1, Vzz's sign and axis say little.", "The remaining notes are on the crystal's structure and ground state.", "Spin–orbit coupling takes the ground state's density of states at the Fermi level from 0.07 to 0.12 per eV per atom."]}, "run_times": {"this_property": ["r²SCAN+rVV10 single point with electric field gradients, 2 runs (8 atoms, 800 eV cutoff): 61 s (686 k-points) and 1.8 min (1,458 k-points) on 16 vCPUs (AMD EPYC).", "r²SCAN+rVV10 single point (8 atoms, 336 k-points): 22 s on 16 vCPUs (AMD EPYC).", "Together these used 50 vCPU-minutes."]}}